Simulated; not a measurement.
{"formula": "Pb2FePuO8", "space_group": "Cmmm", "property": "refractive index and optical absorption", "method": {"name": "r²SCAN by independent particles, moved to HSE06's gap, without excitons, local fields, phonons or spin–orbit coupling", "program": "dft", "known_error": "We have no test on magnets, and in our tests on 54 other crystals with direct gaps over 1.2 eV, it missed the refractive index measured below the gap by 3% on average."}, "notes": ["Spin–orbit coupling, which is left out, splits a partly filled f shell, and may change the gap and this spectrum markedly.", "The onsets share the error of HSE06's gap. We have no test on such magnets, and in our tests on four magnetic dioxides of actinides HSE06 missed the measured gap by 0.3 eV on average.", "The remaining notes are on the crystal's structure and ground state.", "A partly filled 5f shell has several states in r²SCAN, and a calculation can end in one that is up to 0.1 eV per atom above the lowest, with another gap and another ranking of the magnetic orders.", "r²SCAN puts the filled 5f levels of plutonium too high and the empty ones too low, so the real gap may be much wider than r²SCAN's, as it was by 1.5 to 2 eV in our tests of three dioxides.", "r²SCAN can choose the wrong magnetic order, or give one to a crystal that really has none."], "caution": "Some of these results are doubtful; see the notes after them.", "structure": {"cell": {"a": 7.009, "b": 6.996, "c": 6.537}, "sites": [["Pb", "4k", 0, 0, 0.2407], ["Fe", "2b", 0.5, 0, 0], ["Pu", "2c", 0.5, 0, 0.5], ["O", "4g", 0.2104, 0, 0], ["O", "4h", 0.1919, 0, 0.5], ["O", "8n", 0, 0.3153, 0.2436]], "relaxed_in": "r²SCAN", "starting_structure": "a calculated one from the Alexandria database"}, "values": {"refractive_index_at_long_wavelengths": 2.35, "electronic_permittivity": 5.51, "refractive_index_at_589_nm": 2.5, "refractive_index_at_589_nm_by_polarisation": {"along a": 2.5, "along b": 2.36, "along c": 2.63}, "birefringence_at_long_wavelengths": 0.24, "birefringence_at_589_nm": 0.278, "abbe_number": null, "onset_of_direct_absorption_at_1_per_μm_eV": 2.64, "onset_above_band_gap_eV": 0.35, "onset_of_direct_absorption_at_10_per_μm_eV": 3.57, "direct_absorption_at_589_nm_per_μm": 0, "efficiency_of_an_ideal_solar_cell_0.5_μm_thick_by_direct_absorption_percent": 8.6}, "ground_state": {"method": "r²SCAN", "program": "dft", "energy_above_hull_meV_per_atom": 101, "magnetic_order": "antiferromagnetic"}, "notes_on_the_results": {"notes": ["Every transition is moved up by 1.67 eV, which makes the least direct gap 2.55 eV, as in HSE06. The band gap in HSE06 is 2.29 eV, and without phonons nothing is absorbed between the two.", "The transition across r²SCAN's least direct gap is forbidden or nearly so: its Kane energy 2|p|²/m is under 0.01 eV. The first transition at that point whose mean Kane energy is 1 eV or more lies 2.60 eV higher.", "Some polarisation reaches 1 per μm at 2.59 eV, and at 2.81 eV all of them do, a spread of 0.21 eV. By axis, it is first reached at 2.69 eV along a, 2.69 eV along b and 2.59 eV along c.", "Up to 10 eV, the mean ε₂, smoothed by 0.1 eV, has peaks of 3.6 at 3.9 eV and 6.5 at 5.5 eV.", "The mean index rises by 0.1893 from 656 to 486 nm, for an Abbe number of 7.9, which doesn't count, since the crystal absorbs at or near those wavelengths.", "Sunlight (AM1.5G) offers 9.2 mA/cm² above the band gap of 2.29 eV, of which a film 500 nm thick on a mirror, with no reflection at its front, absorbs 4.8 by direct transitions. With only the radiative loss of a perfect absorber with that gap, a film's efficiency would be 8.6%. That is as uncertain as the absorption near the edge.", "The shift exceeds the gap that it corrects, so the strength of the absorption near the edge is uncertain. Where that absorption is strong, the index is uncertain too, even at long wavelengths. In a magnet one shift for all transitions is crude, and those within an ion's own shell, which colour many such crystals, are missing. Its magnetic order, with its orbitals, has less symmetry than the given structure, and so adds to any difference between polarisations. Domains, or warmth, would average that part out. With Pb and Pu, spin–orbit coupling could lower the edge by anything from almost nothing to about 1.2 eV, and no value from this spectrum is corrected for that. If p, d or f levels of Pb and Pu form a band edge, spin–orbit coupling mixes them, which can brighten a weak or forbidden transition, though not one that parity forbids, and can shrink the spread between polarisations. r²SCAN misplaces the f levels of Pu, so the transitions from or to them are unreliable.", "The order of its spins splits polarisations that the given structure makes alike, so the spread of the onsets is unsure, and the birefringence may owe something to that order.", "The remaining notes are on the crystal's structure and ground state.", "The ground state's moments on plutonium are the spins alone, without the orbital moments that spin–orbit coupling brings. The real moments on plutonium, and their order, may be quite different, or they may vanish.", "In its magnetic order, a distortion strains the crystal by up to 0.8% and shifts atoms by up to 0.07 Å, which is averaged out in the structure that is given."]}, "run_times": {"this_property": ["HSE06 single point with band energies, 2 runs (24 atoms, 30 k-points, bands at 6 k-points, spin-polarised): 9.5 to 12 min each on 16 vCPUs (Intel Xeon).", "PBEsol+U single point, 2 runs (24 atoms, 12 k-points, spin-polarised): 33 to 36 s each on 4 vCPUs (Intel Xeon).", "PBEsol+U search for the lowest filling of the orbitals (24 atoms, 12 k-points, spin-polarised, light settings): 2.9 min on 4 vCPUs (Intel Xeon).", "r²SCAN single point with independent-particle optics, 2 runs (24 atoms, 120 k-points, spin-polarised): 73 s (1 k-point for the optics, 65 empty bands) and 15 min (104 empty bands, k·p interpolation between the k-points) on 16 vCPUs (Intel Xeon).", "Together these used 10 vCPU-hours."]}}